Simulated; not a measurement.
{"formula": "Rb4TeS", "space_group": "P4/mmm", "property": "spin–orbit splittings at the band edges", "method": {"name": "r²SCAN with spin–orbit coupling", "program": "dft", "known_error": "In our tests on 11 semiconductors with no atom heavier than tellurium, r²SCAN's split-off energies were typically 5% under the measured ones (in Carrier and Wei, arXiv:cond-mat/0403409), while its gaps are usually too narrow, and its spin splittings have had only one test against measurement (Sakano et al., arXiv:1205.3005)."}, "notes": ["The bands, and so the gap, were made self-consistent with spin–orbit coupling, with no atom moved.", "The crystal has an inversion, which with time reversal keeps every level twofold, so no band's spins are split.", "The remaining notes are on the crystal's structure and ground state.", "The gap in r²SCAN+rVV10 is typically 20 to 30% too narrow, by our tests.", "With spin–orbit coupling a gap in r²SCAN+rVV10 is usually too narrow, so it needn't be nearer the real one than the gap without."], "structure": {"cell": {"a": 5.69, "c": 8.175}, "sites": [["Rb", "4i", 0, 0.5, 0.2698], ["Te", "1a", 0, 0, 0], ["S", "1d", 0.5, 0.5, 0.5]], "relaxed_in": "r²SCAN+rVV10", "starting_structure": "a calculated one from the Open Quantum Materials Database"}, "values": {"r²SCAN_gap_without_the_coupling_eV": 2.26, "r²SCAN_gap_with_the_coupling_eV": 2.11, "valence_top_at": "Γ", "conduction_bottom_at": "Γ", "valence_spin_splitting_meV": 0, "valence_spin_splitting_coefficient_α_eV_Å": 0, "conduction_spin_splitting_meV": 0, "conduction_spin_splitting_coefficient_α_eV_Å": 0}, "ground_state": {"method": "r²SCAN+rVV10", "program": "dft", "energy_above_hull_meV_per_atom": 22, "magnetic_order": "none"}, "notes_on_the_results": {"notes": ["Without the coupling, neither edge is a threefold level that lies clear of the other bands, so no split-off energy is given."]}, "run_times": {"this_property": ["r²SCAN single point, 2 runs (6 atoms): 5 s (36 k-points) and 9 s (150 k-points) on 4 vCPUs (Intel Xeon).", "r²SCAN single point with band energies, 2 runs (6 atoms, 36 k-points): 6 s (bands at 6 k-points) and 11 s (bands at 43 k-points) on 4 vCPUs (Intel Xeon).", "r²SCAN+SOC single point with band energies (6 atoms, 36 k-points, with a search for the band edges over many further k-points): 6 s on 16 vCPUs (Intel Xeon).", "Together these used 3.7 vCPU-minutes."]}}